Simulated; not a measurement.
{"material": "amorphous As₃₁Te₆₉", "nominal_atomic_percent": {"As": 31.0, "Te": 69.0}, "how_its_cells_were_made": "A learned potential (a NEP) cooled 6 melts of about 100 atoms (starting temperature 1200 K) at 0.7 K/ps, under 0.3 GPa, and another, PET-MAD, annealed them. VASP, in r²SCAN+rVV10 without spin, then relaxed each glass's atoms and volume at 0 K. The melts were cooled under a load, which was chosen to bring six trial glasses near their measured densities. So fast a quench leaves more disorder than a real glass has, and the composition may really crystallise or unmix.", "cell": "Number 1 of 6. One cell's values scatter about the glass's.", "atoms_in_the_cell": {"As": 30, "Te": 67}, "structure": {"method": "A learned potential's quench, last relaxed in r²SCAN+rVV10 by our DFT code.", "cubic_cell_side_angstrom": 14.786, "positions_angstrom": {"As": [[14.38, 2.98, 13.6], [3.18, 4.25, 13.87], [6.2, 13.35, 14.58], [13.65, 0.61, 5.97], [7.94, 5.88, 12.92], [4.37, 6.3, 11.23], [9.32, 12.98, 9.6], [0.77, 1.0, 7.6], [8.03, 13.5, 12.94], [13.94, 12.03, 7.5], [7.38, 11.68, 10.4], [6.76, 7.25, 4.79], [9.85, 14.17, 14.6], [6.03, 8.12, 11.32], [6.64, 10.57, 8.28], [4.63, 8.42, 4.05], [13.51, 14.16, 1.11], [4.82, 0.82, 7.47], [5.27, 9.58, 13.16], [9.73, 5.27, 1.55], [7.43, 0.91, 11.94], [13.92, 6.52, 11.64], [13.63, 10.64, 9.57], [3.04, 6.68, 13.34], [12.75, 5.64, 9.54], [4.92, 0.69, 11.62], [0.68, 0.25, 2.44], [11.11, 7.45, 13.98], [7.9, 1.41, 6.08], [6.39, 6.74, 7.29]], "Te": [[0.38, 7.36, 0.04], [14.53, 2.15, 4.02], [9.04, 3.78, 14.19], [8.18, 8.43, 8.23], [11.44, 6.53, 4.16], [6.58, 10.6, 2.09], [4.49, 13.96, 9.54], [3.16, 11.36, 7.14], [9.63, 12.59, 7.03], [9.59, 6.04, 10.82], [0.5, 4.67, 6.58], [4.59, 9.4, 9.39], [10.61, 5.78, 6.75], [13.81, 6.89, 7.48], [1.15, 3.89, 0.78], [8.05, 4.71, 7.15], [4.07, 13.3, 2.78], [12.54, 1.73, 0.34], [8.12, 0.51, 9.41], [0.55, 10.0, 13.86], [6.16, 4.6, 1.25], [12.33, 9.98, 5.63], [3.5, 0.9, 1.38], [2.7, 0.64, 5.9], [0.73, 8.76, 9.65], [11.0, 11.23, 2.73], [3.18, 7.26, 5.96], [10.12, 2.09, 4.67], [6.13, 1.15, 0.32], [0.6, 13.04, 4.2], [6.07, 4.4, 11.85], [0.62, 10.31, 6.16], [8.01, 4.17, 3.28], [12.73, 8.15, 1.15], [0.21, 11.31, 2.14], [12.13, 5.14, 13.13], [4.24, 13.25, 12.86], [10.86, 11.7, 0.01], [11.01, 2.04, 11.88], [14.14, 3.47, 9.18], [4.61, 4.29, 5.61], [4.79, 7.72, 0.16], [5.9, 1.91, 4.43], [4.9, 10.9, 5.01], [8.56, 9.07, 5.18], [7.44, 13.61, 5.73], [11.93, 4.25, 2.57], [9.06, 9.97, 11.45], [2.92, 11.38, 1.15], [1.06, 6.5, 4.37], [12.45, 13.12, 12.06], [2.25, 10.1, 11.62], [11.96, 2.43, 6.93], [8.39, 8.57, 2.38], [12.65, 0.39, 10.26], [8.63, 14.52, 2.13], [7.75, 10.16, 13.99], [3.91, 5.23, 2.73], [1.89, 3.89, 11.58], [11.77, 9.29, 8.3], [4.8, 3.23, 8.45], [14.78, 13.51, 13.63], [0.71, 13.55, 9.0], [12.33, 8.6, 11.93], [9.47, 3.39, 9.93], [11.01, 13.91, 3.55], [1.19, 1.24, 12.4]]}}, "density": {"method": "The volume that VASP's r²SCAN+rVV10 gave after the learned potential's quench.", "known_error": "It was about 4% under the measured density in 32 chalcogenide glasses and films.", "g_per_cm3": 5.55}, "thermal_conductivity": {"method": "Calculated by the harmonic theory of Allen and Feldman, in r²SCAN+rVV10 without spin, by our plane-wave PAW DFT code. That relaxed the cell's atoms again at its volume, to 0.003 eV/Å, and found its force constants by perturbation theory, at 300 eV and Γ. They were interpolated to 4×4×4 wavevectors. The long-ranged forces of the Born charges are left out in this cell, where the filled and empty levels at that k-point, which may be a defect's, lie within 0.5 eV, and the levels there are smeared by 0.05 eV. A mode's diffusivity sums its couplings to the others by the heat flux, and we gave that sum's delta function a Gaussian's standard deviation of 0.29 meV, which is four spacings of the lower half of the modes. The modes have Bose–Einstein statistics, and the structure is frozen at every temperature. Anharmonicity, the long free paths of sound waves, any electrons' heat and a film's interfaces are left out.", "known_error": "It usually reads low, and it failed its check on changes. For about 35 chalcogenide glasses and films at room temperature, it gave a median of about 0.75 of the measured value, and 0.6 to 1.15 for eight in ten. Most bulk selenides read about 0.7, as did Ge₂Sb₂Te₅, the best-measured film, while one laboratory's films and two Te-rich glasses mostly read high. It followed the changes among bulk Ge–Ga–Se glasses, but among like tellurides it did worse than assuming none. Other temperatures are unchecked, and many such glasses soften or crystallise below 600 K.", "cautions": ["Some of these results are doubtful; see the notes after them."], "at_300_k_w_per_m_k": 0.13, "along_x_y_and_z_at_300_k_w_per_m_k": [0.126, 0.131, 0.133], "by_temperature_w_per_m_k": {"100 K": 0.123, "150 K": 0.127, "200 K": 0.129, "250 K": 0.129, "300 K": 0.13, "400 K": 0.13, "500 K": 0.131, "600 K": 0.131}, "notes_on_the_results": {"cautions": ["In this cell, some interpolated modes away from Γ are imaginary, and are left out."]}}, "run_times": ["r²SCAN+rVV10 relaxation, perturbation theory and Allen–Feldman sums in our DFT code (97 atoms): 944 s on 16 vCPUs (AMD EPYC)."]}